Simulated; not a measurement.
{"formula": "C10H12O4S", "space_group": "P2_1", "property": "Bader charges", "method": {"name": "r²SCAN+rVV10, with Bader's analysis of the density", "program": "our DFT code", "known_error": "In our tests on over 100 crystals, our DFT code's and VASP's mean charges of an element differed by 0.01 e in the median, and by about 0.3 e at most, in perchlorates, where our DFT code's match a calculation with all the electrons."}, "notes": ["Sites are numbered by element in the order of the structure's list, and are given only where an element's atoms differ by 0.05 e or more.", "A Bader charge is not an oxidation state: in a salt it's usually smaller, and in an alloy it also counts how the atoms share the space.", "Our own script averages the atoms' charges, and gives any maximum of the density on a bond between two like atoms of a non-metal or metalloid to those atoms.", "The remaining notes are on the crystal's structure and ground state.", "In a crystal of molecules, the gap in r²SCAN+rVV10 was typically 35 to 45% narrower than by G₀W₀ in our tests."], "values": {"mean_charges_e": {"C": 0.15, "H": 0.08, "O": -1.28, "S": 2.63}, "charges_of_unlike_sites_e": {"C1": -0.19, "C2": -0.24, "C3": -0.03, "C4": 1.69, "C5": -0.03, "C6": -0.03, "C7": -0.03, "C8": -0.03, "C9": 0.42, "C10": -0.02, "H1": 0.09, "H2": 0.15, "H3": 0.14, "H4": 0.13, "H5": 0.09, "H6": 0.04, "H7": 0.04, "H8": 0.07, "H9": 0.1, "H10": 0.07, "H11": 0.04, "H12": 0.04, "O1": -1.38, "O2": -1.37, "O3": -1.15, "O4": -1.23}, "mean_basin_volumes_Å3": {"C": 10.1, "H": 6.2, "O": 16.9, "S": 6.8}}, "structure": {"cell": {"a": 8.658, "b": 5.634, "c": 11.131, "beta": 111.13}, "sites": [["C", "2a", -0.0004, 0, 0.116], ["C", "2a", 0.0903, 0.2206, 0.3586], ["C", "2a", 0.1011, 0.038, 0.4457], ["C", "2a", 0.1848, 0.0051, 0.153], ["C", "2a", 0.2051, 0.405, 0.3866], ["C", "2a", 0.2305, 0.0413, 0.5642], ["C", "2a", 0.3328, 0.4063, 0.5062], ["C", "2a", 0.3455, 0.2255, 0.5945], ["C", "2a", 0.4164, 0.2343, 0.1588], ["C", "2a", 0.4466, 0.4278, 0.077], ["H", "2a", 0.0092, 0.8976, 0.4212], ["H", "2a", 0.0389, 0.3248, 0.8644], ["H", "2a", 0.0644, 0.5473, 0.985], ["H", "2a", 0.1951, 0.5432, 0.3164], ["H", "2a", 0.2413, 0.8998, 0.6327], ["H", "2a", 0.3927, 0.5953, 0.0914], ["H", "2a", 0.3932, 0.3804, 0.9753], ["H", "2a", 0.4231, 0.5487, 0.5301], ["H", "2a", 0.4463, 0.2292, 0.6869], ["H", "2a", 0.4676, 0.0648, 0.1448], ["H", "2a", 0.4657, 0.2768, 0.2616], ["H", "2a", 0.4202, 0.9517, 0.8971], ["O", "2a", 0.0863, 0.9398, 0.8544], ["O", "2a", 0.2151, 0.6061, 0.7771], ["O", "2a", 0.2376, 0.2084, 0.1219], ["O", "2a", 0.273, 0.8411, 0.2073], ["S", "2a", 0.0712, 0.7099, 0.7932]], "relaxed_in": "r²SCAN+rVV10", "starting_structure": "a measured one from the Crystallography Open Database"}, "ground_state": {"method": "r²SCAN+rVV10", "program": "our DFT code", "energy_above_hull_meV_per_atom": 203, "magnetic_order": "none"}, "notes_on_the_results": {"notes": ["The remaining notes are on the crystal's structure and ground state.", "Its volume ends 8% smaller than in the measured structure from which it began. The calculation leaves out thermal and zero-point expansion."]}, "run_times": {"this_property": ["Our DFT code, r²SCAN+rVV10 single point with Bader charges (54 atoms, 96 k-points): 38 s on 16 vCPUs (AMD EPYC)."]}}